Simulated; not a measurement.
{"material": "amorphous Si₀.₈Ba₀.₂O₁.₈ on 4H-SiC", "family": "amorphous insulators on GaN and silicon carbide", "design": {"channel": "4H-SiC", "host": "Si", "guest": "Ba", "share": 0.2, "nitrogen": 0}, "what": "one periodic stack of amorphous Si₀.₈Ba₀.₂O₁.₈ and 4H-SiC(0001), with two interfaces", "formula": "Ba7C120H24O75Si148", "method": "Quenched from the melt with the learned potential PET-MAD, and partly relaxed in r²SCAN with the channel's inner planes held. The barriers use this stack's line-up, HSE06 edges for the channel, and dielectric-dependent PBE0 edges for the vibrating glass. The channel is two mirrored halves, whose backs are capped with hydrogen and face each other across a gap.", "check_against_measurements": {"summary": "Barriers for holes were compared with 18 photoemission values from three groups, mostly of simple oxides on GaN. A change of insulator within one group's values was 0.63 eV off, against 1.03 eV for predicting no change, but among the metal oxides alone it was hardly better than predicting no change. Barriers for electrons failed the same check (1.6 eV off, no better than no change), and oxynitrides, the interface's own dipole and the other properties are unchecked.", "properties": {"barrier for holes": {"bar": "missed, with an error in a change of 0.63 eV, where 0.5 was allowed and predicting no change gives 1.03", "least_change_taken_as_resolved": "0.65 eV"}}, "failed": {"barrier for electrons": "an error in a change of 1.63 eV, against a bar of 0.50 and 1.60 for predicting no change"}}, "known_limit": "Against 12 measured cases on GaN and SiC, ten of this method's conduction edges were within about 0.8 eV, as often high as low. MgO's was about 3 eV too low, and that of an oxide of Al and Ti 1.5 eV too high. So a change in the barrier for electrons between insulators was no better than predicting none.", "caveats": ["By our own rule, a cell is partly crystallised if its cations' strongest Bragg peak is over half a perfect crystal's. Glassy ones have 0.15 to 0.4 of it, and some lie between.", "The hybrid's gaps of these glasses can miss those of real films by about 2 eV either way. Silica's is 9.9 eV against a measured 8.9 (Afanas'ev and Stesmans, 2000), and MgO's barriers on GaN are 2.3 eV for holes and 0.1 for electrons, against a measured 1.2 and 2.8 (Supardan and colleagues, 2019)."], "against_photoemission": "This very pair wasn't compared. In the check's SiO₂ on 4H-SiC, the insulator's conduction edge over the channel's valence edge is 0.13 eV above one group's measured value, and the barrier for holes is 0.88 eV above one group's measured value. This design may miss by another amount.", "quench_ps": 13.8, "partly_crystallised": false, "strongest_bragg_peak_of_the_cations": 0.282, "barriers_ev": {"electrons": 2.089, "holes": 2.626}, "r2scan_gap_at_one_k_point_ev": 3.033, "largest_force_left_ev_angstrom": 0.072, "structure_from_learned_potential": {"lattice_angstrom": [[9.228, 5.328, 0.0], [-9.228, 5.328, 0.0], [0.0, 0.0, 46.238]], "sites_fractional": [["Si", 0.0054, 0.5136, 0.5906], ["Si", 0.1691, 0.8377, 0.5913], ["Si", 0.0005, 0.0041, 0.5907], ["Si", 0.1671, 0.3471, 0.5918], ["Si", 0.3349, 0.6733, 0.5926], ["Si", 0.3247, 0.1702, 0.5957], ["Si", 0.5177, 0.5055, 0.5965], ["Si", 0.6684, 0.8398, 0.5929], ["Si", 0.4995, 0.0067, 0.5951], ["Si", 0.6756, 0.3357, 0.5913], ["Si", 0.8362, 0.6743, 0.5926], ["Si", 0.8398, 0.1713, 0.5915], ["C", 0.172, 0.6738, 0.5767], ["C", 0.3348, 0.0087, 0.5806], ["C", 0.1665, 0.1757, 0.5792], ["C", 0.3438, 0.507, 0.5814], ["C", 0.5015, 0.8408, 0.5803], ["C", 0.5008, 0.3322, 0.5817], ["C", 0.6697, 0.6733, 0.5795], ["C", 0.8341, 0.0027, 0.5783], ["C", 0.6683, 0.1652, 0.5791], ["C", 0.8352, 0.5076, 0.5782], ["C", 0.0024, 0.8377, 0.5785], ["C", 0.0, 0.3419, 0.5778], ["Si", 0.1676, 0.6677, 0.5372], ["Si", 0.3341, 0.0022, 0.5389], ["Si", 0.1671, 0.1685, 0.5383], ["Si", 0.3362, 0.5014, 0.5392], ["Si", 0.5, 0.835, 0.5388], ["Si", 0.4991, 0.3327, 0.5394], ["Si", 0.6665, 0.6674, 0.5386], ["Si", 0.833, 0.0, 0.5378], ["Si", 0.6663, 0.1654, 0.5383], ["Si", 0.8336, 0.5015, 0.5378], ["Si", 0.0001, 0.8334, 0.5379], ["Si", 0.9998, 0.3347, 0.5376], ["C", 0.1667, 0.5, 0.5247], ["C", 0.3333, 0.8333, 0.5247], ["C", 0.1667, 1.0, 0.5247], ["C", 0.3333, 0.3333, 0.5247], ["C", 0.5, 0.6667, 0.5247], ["C", 0.5, 0.1667, 0.5247], ["C", 0.6667, 0.5, 0.5247], ["C", 0.8333, 0.8333, 0.5247], ["C", 0.6667, 1.0, 0.5247], ["C", 0.8333, 0.3333, 0.5247], ["C", 0.0, 0.6667, 0.5247], ["C", 0.0, 0.1667, 0.5247], ["Si", 0.1667, 0.5, 0.4838], ["Si", 0.3333, 0.8333, 0.4838], ["Si", 0.1667, 1.0, 0.4838], ["Si", 0.3333, 0.3333, 0.4838], ["Si", 0.5, 0.6667, 0.4838], ["Si", 0.5, 0.1667, 0.4838], ["Si", 0.6667, 0.5, 0.4838], ["Si", 0.8333, 0.8333, 0.4838], ["Si", 0.6667, 1.0, 0.4838], ["Si", 0.8333, 0.3333, 0.4838], ["Si", 0.0, 0.6667, 0.4838], ["Si", 0.0, 0.1667, 0.4838], ["C", 0.1667, 0.6667, 0.4701], ["C", 0.3333, 0.0, 0.4701], ["C", 0.1667, 0.1667, 0.4701], ["C", 0.3333, 0.5, 0.4701], ["C", 0.5, 0.8333, 0.4701], ["C", 0.5, 0.3333, 0.4701], ["C", 0.6667, 0.6667, 0.4701], ["C", 0.8333, 0.0, 0.4701], ["C", 0.6667, 0.1667, 0.4701], ["C", 0.8333, 0.5, 0.4701], ["C", 0.0, 0.8333, 0.4701], ["C", 0.0, 0.3333, 0.4701], ["Si", 0.1667, 0.6667, 0.4293], ["Si", 0.3333, 0.0, 0.4293], ["Si", 0.1667, 0.1667, 0.4293], ["Si", 0.3333, 0.5, 0.4293], ["Si", 0.5, 0.8333, 0.4293], ["Si", 0.5, 0.3333, 0.4293], ["Si", 0.6667, 0.6667, 0.4293], ["Si", 0.8333, 0.0, 0.4293], ["Si", 0.6667, 0.1667, 0.4293], ["Si", 0.8333, 0.5, 0.4293], ["Si", 0.0, 0.8333, 0.4293], ["Si", 0.0, 0.3333, 0.4293], ["C", 1.0, 0.5, 0.4158], ["C", 0.1667, 0.8333, 0.4158], ["C", 0.0, 0.0, 0.4158], ["C", 0.1667, 0.3333, 0.4158], ["C", 0.3333, 0.6667, 0.4158], ["C", 0.3333, 0.1667, 0.4158], ["C", 0.5, 0.5, 0.4158], ["C", 0.6667, 0.8333, 0.4158], ["C", 0.5, 1.0, 0.4158], ["C", 0.6667, 0.3333, 0.4158], ["C", 0.8333, 0.6667, 0.4158], ["C", 0.8333, 0.1667, 0.4158], ["Si", 1.0, 0.5, 0.3749], ["Si", 0.1667, 0.8333, 0.3749], ["Si", 0.0, 0.0, 0.3749], ["Si", 0.1667, 0.3333, 0.3749], ["Si", 0.3333, 0.6667, 0.3749], ["Si", 0.3333, 0.1667, 0.3749], ["Si", 0.5, 0.5, 0.3749], ["Si", 0.6667, 0.8333, 0.3749], ["Si", 0.5, 1.0, 0.3749], ["Si", 0.6667, 0.3333, 0.3749], ["Si", 0.8333, 0.6667, 0.3749], ["Si", 0.8333, 0.1667, 0.3749], ["C", 0.1667, 0.6667, 0.3612], ["C", 0.3333, 0.0, 0.3612], ["C", 0.1667, 0.1667, 0.3612], ["C", 0.3333, 0.5, 0.3612], ["C", 0.5, 0.8333, 0.3612], ["C", 0.5, 0.3333, 0.3612], ["C", 0.6667, 0.6667, 0.3612], ["C", 0.8333, 0.0, 0.3612], ["C", 0.6667, 0.1667, 0.3612], ["C", 0.8333, 0.5, 0.3612], ["C", 0.0, 0.8333, 0.3612], ["C", 0.0, 0.3333, 0.3612], ["H", 0.1667, 0.6667, 0.3381], ["H", 0.3333, 0.0, 0.3381], ["H", 0.1667, 0.1667, 0.3381], ["H", 0.3333, 0.5, 0.3381], ["H", 0.5, 0.8333, 0.3381], ["H", 0.5, 0.3333, 0.3381], ["H", 0.6667, 0.6667, 0.3381], ["H", 0.8333, 0.0, 0.3381], ["H", 0.6667, 0.1667, 0.3381], ["H", 0.8333, 0.5, 0.3381], ["H", 0.0, 0.8333, 0.3381], ["H", 0.0, 0.3333, 0.3381], ["Si", 0.0031, 0.5105, 0.0013], ["Si", 0.1714, 0.8463, 0.0011], ["Si", 0.9927, 0.9939, 0.0025], ["Si", 0.1582, 0.3175, 0.9973], ["Si", 0.3263, 0.6666, 0.9993], ["Si", 0.3412, 0.1756, 0.9991], ["Si", 0.4942, 0.5005, 0.9996], ["Si", 0.6636, 0.8341, 0.0], ["Si", 0.5006, 0.9994, 0.0005], ["Si", 0.6723, 0.3337, 0.0015], ["Si", 0.8258, 0.6576, 0.9983], ["Si", 0.8262, 0.1617, 0.9994], ["C", 0.1689, 0.6749, 0.0147], ["C", 0.3399, 0.009, 0.0139], ["C", 0.1669, 0.1617, 0.0136], ["C", 0.3238, 0.4948, 0.0117], ["C", 0.4955, 0.8298, 0.0136], ["C", 0.5046, 0.339, 0.0135], ["C", 0.6638, 0.6666, 0.0121], ["C", 0.8291, 0.9994, 0.0149], ["C", 0.6653, 0.1653, 0.0144], ["C", 0.8339, 0.501, 0.0148], ["C", 0.9939, 0.8266, 0.0131], ["C", 0.9977, 0.3328, 0.0106], ["Si", 0.1675, 0.6685, 0.0549], ["Si", 0.335, 0.0022, 0.0546], ["Si", 0.1674, 0.1663, 0.0544], ["Si", 0.331, 0.4986, 0.0536], ["Si", 0.4989, 0.8324, 0.0544], ["Si", 0.5007, 0.3342, 0.0544], ["Si", 0.6664, 0.6667, 0.0539], ["Si", 0.8321, 0.0, 0.055], ["Si", 0.6664, 0.1662, 0.0548], ["Si", 0.8336, 0.5007, 0.055], ["Si", 0.9983, 0.8311, 0.0543], ["Si", 0.9998, 0.3329, 0.0535], ["C", 0.1667, 0.5, 0.068], ["C", 0.3333, 0.8333, 0.068], ["C", 0.1667, 1.0, 0.068], ["C", 0.3333, 0.3333, 0.068], ["C", 0.5, 0.6667, 0.068], ["C", 0.5, 0.1667, 0.068], ["C", 0.6667, 0.5, 0.068], ["C", 0.8333, 0.8333, 0.068], ["C", 0.6667, 1.0, 0.068], ["C", 0.8333, 0.3333, 0.068], ["C", 0.0, 0.6667, 0.068], ["C", 0.0, 0.1667, 0.068], ["Si", 0.1667, 0.5, 0.1089], ["Si", 0.3333, 0.8333, 0.1089], ["Si", 0.1667, 1.0, 0.1089], ["Si", 0.3333, 0.3333, 0.1089], ["Si", 0.5, 0.6667, 0.1089], ["Si", 0.5, 0.1667, 0.1089], ["Si", 0.6667, 0.5, 0.1089], ["Si", 0.8333, 0.8333, 0.1089], ["Si", 0.6667, 1.0, 0.1089], ["Si", 0.8333, 0.3333, 0.1089], ["Si", 0.0, 0.6667, 0.1089], ["Si", 0.0, 0.1667, 0.1089], ["C", 0.1667, 0.6667, 0.1225], ["C", 0.3333, 0.0, 0.1225], ["C", 0.1667, 0.1667, 0.1225], ["C", 0.3333, 0.5, 0.1225], ["C", 0.5, 0.8333, 0.1225], ["C", 0.5, 0.3333, 0.1225], ["C", 0.6667, 0.6667, 0.1225], ["C", 0.8333, 0.0, 0.1225], ["C", 0.6667, 0.1667, 0.1225], ["C", 0.8333, 0.5, 0.1225], ["C", 0.0, 0.8333, 0.1225], ["C", 0.0, 0.3333, 0.1225], ["Si", 0.1667, 0.6667, 0.1634], ["Si", 0.3333, 0.0, 0.1634], ["Si", 0.1667, 0.1667, 0.1634], ["Si", 0.3333, 0.5, 0.1634], ["Si", 0.5, 0.8333, 0.1634], ["Si", 0.5, 0.3333, 0.1634], ["Si", 0.6667, 0.6667, 0.1634], ["Si", 0.8333, 0.0, 0.1634], ["Si", 0.6667, 0.1667, 0.1634], ["Si", 0.8333, 0.5, 0.1634], ["Si", 0.0, 0.8333, 0.1634], ["Si", 0.0, 0.3333, 0.1634], ["C", 1.0, 0.5, 0.1769], ["C", 0.1667, 0.8333, 0.1769], ["C", 0.0, 0.0, 0.1769], ["C", 0.1667, 0.3333, 0.1769], ["C", 0.3333, 0.6667, 0.1769], ["C", 0.3333, 0.1667, 0.1769], ["C", 0.5, 0.5, 0.1769], ["C", 0.6667, 0.8333, 0.1769], ["C", 0.5, 1.0, 0.1769], ["C", 0.6667, 0.3333, 0.1769], ["C", 0.8333, 0.6667, 0.1769], ["C", 0.8333, 0.1667, 0.1769], ["Si", 1.0, 0.5, 0.2178], ["Si", 0.1667, 0.8333, 0.2178], ["Si", 0.0, 0.0, 0.2178], ["Si", 0.1667, 0.3333, 0.2178], ["Si", 0.3333, 0.6667, 0.2178], ["Si", 0.3333, 0.1667, 0.2178], ["Si", 0.5, 0.5, 0.2178], ["Si", 0.6667, 0.8333, 0.2178], ["Si", 0.5, 1.0, 0.2178], ["Si", 0.6667, 0.3333, 0.2178], ["Si", 0.8333, 0.6667, 0.2178], ["Si", 0.8333, 0.1667, 0.2178], ["C", 0.1667, 0.6667, 0.2315], ["C", 0.3333, 0.0, 0.2315], ["C", 0.1667, 0.1667, 0.2315], ["C", 0.3333, 0.5, 0.2315], ["C", 0.5, 0.8333, 0.2315], ["C", 0.5, 0.3333, 0.2315], ["C", 0.6667, 0.6667, 0.2315], ["C", 0.8333, 0.0, 0.2315], ["C", 0.6667, 0.1667, 0.2315], ["C", 0.8333, 0.5, 0.2315], ["C", 0.0, 0.8333, 0.2315], ["C", 0.0, 0.3333, 0.2315], ["H", 0.1667, 0.6667, 0.2546], ["H", 0.3333, 0.0, 0.2546], ["H", 0.1667, 0.1667, 0.2546], ["H", 0.3333, 0.5, 0.2546], ["H", 0.5, 0.8333, 0.2546], ["H", 0.5, 0.3333, 0.2546], ["H", 0.6667, 0.6667, 0.2546], ["H", 0.8333, 0.0, 0.2546], ["H", 0.6667, 0.1667, 0.2546], ["H", 0.8333, 0.5, 0.2546], ["H", 0.0, 0.8333, 0.2546], ["H", 0.0, 0.3333, 0.2546], ["O", 0.3649, 0.2122, 0.9635], ["O", 0.3729, 0.024, 0.9163], ["O", 0.0468, 0.5545, 0.8744], ["Ba", 0.9963, 0.5616, 0.7102], ["Si", 0.6636, 0.8395, 0.663], ["Si", 0.1722, 0.6864, 0.6411], ["O", 0.7325, 0.4621, 0.6693], ["O", 0.0755, 0.1996, 0.6657], ["Si", 0.6532, 0.9155, 0.8829], ["Ba", 0.5149, 0.1814, 0.8796], ["Si", 0.0054, 0.2792, 0.6471], ["O", 0.888, 0.0755, 0.7481], ["O", 0.3007, 0.6676, 0.9638], ["O", 0.8196, 0.0437, 0.8714], ["O", 0.569, 0.5056, 0.6301], ["O", 0.3824, 0.3259, 0.8604], ["O", 0.1072, 0.4918, 0.9239], ["O", 0.3145, 0.6826, 0.6274], ["O", 0.6442, 0.7685, 0.8762], ["Si", 0.936, 0.8818, 0.6891], ["Si", 0.8206, 0.5385, 0.7857], ["O", 0.2315, 0.6846, 0.7412], ["O", 0.8369, 0.6814, 0.628], ["Ba", 0.6431, 0.5954, 0.7283], ["Ba", 0.5274, 0.9077, 0.7662], ["Si", 0.127, 0.0931, 0.6496], ["O", 0.6799, 0.1841, 0.6718], ["O", 0.6425, 0.9763, 0.9156], ["O", 0.7616, 0.059, 0.7979], ["O", 0.8931, 0.2893, 0.8929], ["O", 0.8703, 0.6135, 0.7547], ["O", 0.6836, 0.3675, 0.7799], ["Si", 0.7415, 0.471, 0.9435], ["Si", 0.4278, 0.3574, 0.9421], ["Si", 0.2946, 0.3091, 0.7389], ["O", 0.1465, 0.3696, 0.6262], ["O", 0.9946, 0.9385, 0.781], ["O", 0.8212, 0.9341, 0.6787], ["Si", 0.4596, 0.1876, 0.713], ["Ba", 0.4647, 0.4995, 0.8139], ["O", 0.5217, 0.772, 0.8166], ["O", 0.9711, 0.9836, 0.9679], ["O", 0.4612, 0.1232, 0.7468], ["O", 0.1724, 0.8278, 0.6264], ["O", 0.7363, 0.1913, 0.7513], ["Si", 0.5327, 0.0339, 0.6657], ["O", 0.9841, 0.3143, 0.7799], ["O", 0.1394, 0.0254, 0.9268], ["O", 0.6703, 0.8514, 0.6281], ["Si", 0.6544, 0.9885, 0.9503], ["O", 0.0171, 0.5572, 0.9673], ["O", 0.9746, 0.5425, 0.7978], ["O", 0.0019, 0.0046, 0.6257], ["O", 0.5175, 0.9957, 0.9651], ["Si", 0.2779, 0.3494, 0.8814], ["O", 0.3633, 0.2654, 0.7098], ["Si", 0.9997, 0.0144, 0.7511], ["O", 0.7009, 0.3407, 0.9666], ["O", 0.797, 0.6193, 0.9628], ["O", 0.1605, 0.7572, 0.9246], ["O", 0.5582, 0.8998, 0.6749], ["Si", 0.6322, 0.2602, 0.7527], ["O", 0.0976, 0.9777, 0.6751], ["O", 0.1053, 0.2293, 0.8758], ["Si", 0.0642, 0.1048, 0.944], ["O", 0.1732, 0.6904, 0.6745], ["O", 0.7969, 0.1327, 0.9643], ["O", 0.7183, 0.3306, 0.6245], ["Si", 0.2945, 0.5804, 0.7498], ["Si", 0.182, 0.5563, 0.8577], ["O", 0.1046, 0.4394, 0.8313], ["O", 0.3997, 0.9376, 0.8124], ["O", 0.9356, 0.3641, 0.6654], ["O", 0.4735, 0.4917, 0.9643], ["Si", 0.972, 0.457, 0.9027], ["O", 0.9557, 0.1158, 0.9217], ["O", 0.6573, 0.8491, 0.9647], ["O", 0.1607, 0.1511, 0.7465], ["O", 0.1966, 0.895, 0.9676], ["O", 0.43, 0.0646, 0.6888], ["O", 0.9566, 0.899, 0.7241], ["O", 0.6189, 0.671, 0.6706], ["O", 0.2835, 0.718, 0.8465], ["Si", 0.2251, 0.9332, 0.9327], ["O", 0.3201, 0.3403, 0.9157], ["O", 0.14, 0.2637, 0.9626], ["O", 0.5842, 0.4032, 0.9264], ["O", 0.7579, 0.6088, 0.8076], ["Ba", 0.8055, 0.8703, 0.8261], ["O", 0.0264, 0.5476, 0.6253], ["Si", 0.7704, 0.3405, 0.657], ["Si", 0.846, 0.1605, 0.7719], ["Si", 0.9475, 0.1714, 0.89], ["O", 0.4213, 0.3792, 0.762], ["O", 0.8598, 0.7106, 0.6823], ["Si", 0.4418, 0.8443, 0.8338], ["O", 0.8491, 0.4847, 0.9173], ["O", 0.8655, 0.174, 0.6267], ["O", 0.2798, 0.5026, 0.8749], ["O", 0.5397, 0.9434, 0.8622], ["O", 0.4942, 0.0177, 0.6312], ["O", 0.2324, 0.5411, 0.7842], ["O", 0.6297, 0.3256, 0.7204], ["Ba", 0.1622, 0.8347, 0.7812], ["Si", 0.7179, 0.6009, 0.6541], ["O", 0.2825, 0.1612, 0.6316], ["Si", 0.1562, 0.6305, 0.9449], ["Si", 0.0705, 0.4602, 0.7983], ["O", 0.4679, 0.662, 0.7508], ["O", 0.2372, 0.4251, 0.7318]]}, "structure_after_r2scan": {"lattice_angstrom": [[9.228, 5.328, 0.0], [-9.228, 5.328, 0.0], [0.0, 0.0, 46.238]], "sites_fractional": [["Si", 0.0047, 0.5095, 0.5908], ["Si", 0.1684, 0.834, 0.5915], ["Si", 0.9999, 0.0005, 0.5908], ["Si", 0.166, 0.3424, 0.5919], ["Si", 0.3343, 0.6694, 0.5925], ["Si", 0.324, 0.1665, 0.5955], ["Si", 0.5163, 0.5014, 0.5961], ["Si", 0.6689, 0.8359, 0.5928], ["Si", 0.4993, 0.0019, 0.5947], ["Si", 0.6748, 0.3323, 0.5914], ["Si", 0.8354, 0.6697, 0.5923], ["Si", 0.8392, 0.1679, 0.5914], ["C", 0.1711, 0.6705, 0.5768], ["C", 0.3343, 0.005, 0.5807], ["C", 0.1658, 0.1722, 0.5792], ["C", 0.3425, 0.5032, 0.5815], ["C", 0.5018, 0.8369, 0.5803], ["C", 0.5002, 0.3289, 0.5816], ["C", 0.6691, 0.6699, 0.5794], ["C", 0.8337, 0.9997, 0.5783], ["C", 0.6677, 0.1625, 0.5792], ["C", 0.8346, 0.5037, 0.5782], ["C", 0.002, 0.8345, 0.5786], ["C", 0.9997, 0.3387, 0.5778], ["Si", 0.1674, 0.6672, 0.5373], ["Si", 0.3339, 0.0015, 0.539], ["Si", 0.167, 0.1679, 0.5383], ["Si", 0.3359, 0.5007, 0.5392], ["Si", 0.5002, 0.8342, 0.5388], ["Si", 0.4991, 0.3319, 0.5393], ["Si", 0.6665, 0.6669, 0.5386], ["Si", 0.833, 0.9995, 0.5379], ["Si", 0.6663, 0.1649, 0.5383], ["Si", 0.8337, 0.5009, 0.5379], ["Si", 1.0, 0.8329, 0.538], ["Si", 0.9997, 0.3343, 0.5377], ["C", 0.1667, 0.5, 0.5247], ["C", 0.3333, 0.8333, 0.5247], ["C", 0.1667, 1.0, 0.5247], ["C", 0.3333, 0.3333, 0.5247], ["C", 0.5, 0.6667, 0.5247], ["C", 0.5, 0.1667, 0.5247], ["C", 0.6667, 0.5, 0.5247], ["C", 0.8333, 0.8333, 0.5247], ["C", 0.6667, 1.0, 0.5247], ["C", 0.8333, 0.3333, 0.5247], ["C", 0.0, 0.6667, 0.5247], ["C", 0.0, 0.1667, 0.5247], ["Si", 0.1667, 0.5, 0.4838], ["Si", 0.3333, 0.8333, 0.4838], ["Si", 0.1667, 1.0, 0.4838], ["Si", 0.3333, 0.3333, 0.4838], ["Si", 0.5, 0.6667, 0.4838], ["Si", 0.5, 0.1667, 0.4838], ["Si", 0.6667, 0.5, 0.4838], ["Si", 0.8333, 0.8333, 0.4838], ["Si", 0.6667, 1.0, 0.4838], ["Si", 0.8333, 0.3333, 0.4838], ["Si", 0.0, 0.6667, 0.4838], ["Si", 0.0, 0.1667, 0.4838], ["C", 0.1667, 0.6667, 0.4701], ["C", 0.3333, 0.0, 0.4701], ["C", 0.1667, 0.1667, 0.4701], ["C", 0.3333, 0.5, 0.4701], ["C", 0.5, 0.8333, 0.4701], ["C", 0.5, 0.3333, 0.4701], ["C", 0.6667, 0.6667, 0.4701], ["C", 0.8333, 0.0, 0.4701], ["C", 0.6667, 0.1667, 0.4701], ["C", 0.8333, 0.5, 0.4701], ["C", 0.0, 0.8333, 0.4701], ["C", 0.0, 0.3333, 0.4701], ["Si", 0.1667, 0.6667, 0.4293], ["Si", 0.3333, 0.0, 0.4293], ["Si", 0.1667, 0.1667, 0.4293], ["Si", 0.3333, 0.5, 0.4293], ["Si", 0.5, 0.8333, 0.4293], ["Si", 0.5, 0.3333, 0.4293], ["Si", 0.6667, 0.6667, 0.4293], ["Si", 0.8333, 0.0, 0.4293], ["Si", 0.6667, 0.1667, 0.4293], ["Si", 0.8333, 0.5, 0.4293], ["Si", 0.0, 0.8333, 0.4293], ["Si", 0.0, 0.3333, 0.4293], ["C", 1.0, 0.5, 0.4158], ["C", 0.1667, 0.8333, 0.4158], ["C", 0.0, 0.0, 0.4158], ["C", 0.1667, 0.3333, 0.4158], ["C", 0.3333, 0.6667, 0.4158], ["C", 0.3333, 0.1667, 0.4158], ["C", 0.5, 0.5, 0.4158], ["C", 0.6667, 0.8333, 0.4158], ["C", 0.5, 1.0, 0.4158], ["C", 0.6667, 0.3333, 0.4158], ["C", 0.8333, 0.6667, 0.4158], ["C", 0.8333, 0.1667, 0.4158], ["Si", 1.0, 0.5, 0.3749], ["Si", 0.1667, 0.8333, 0.3749], ["Si", 0.0, 0.0, 0.3749], ["Si", 0.1667, 0.3333, 0.3749], ["Si", 0.3333, 0.6667, 0.3749], ["Si", 0.3333, 0.1667, 0.3749], ["Si", 0.5, 0.5, 0.3749], ["Si", 0.6667, 0.8333, 0.3749], ["Si", 0.5, 1.0, 0.3749], ["Si", 0.6667, 0.3333, 0.3749], ["Si", 0.8333, 0.6667, 0.3749], ["Si", 0.8333, 0.1667, 0.3749], ["C", 0.1667, 0.6667, 0.3612], ["C", 0.3333, 0.0, 0.3612], ["C", 0.1667, 0.1667, 0.3612], ["C", 0.3333, 0.5, 0.3612], ["C", 0.5, 0.8333, 0.3612], ["C", 0.5, 0.3333, 0.3612], ["C", 0.6667, 0.6667, 0.3612], ["C", 0.8333, 0.0, 0.3612], ["C", 0.6667, 0.1667, 0.3612], ["C", 0.8333, 0.5, 0.3612], ["C", 0.0, 0.8333, 0.3612], ["C", 0.0, 0.3333, 0.3612], ["H", 0.1667, 0.6667, 0.3381], ["H", 0.3333, 0.0, 0.3381], ["H", 0.1667, 0.1667, 0.3381], ["H", 0.3333, 0.5, 0.3381], ["H", 0.5, 0.8333, 0.3381], ["H", 0.5, 0.3333, 0.3381], ["H", 0.6667, 0.6667, 0.3381], ["H", 0.8333, 0.0, 0.3381], ["H", 0.6667, 0.1667, 0.3381], ["H", 0.8333, 0.5, 0.3381], ["H", 0.0, 0.8333, 0.3381], ["H", 0.0, 0.3333, 0.3381], ["Si", 0.0014, 0.5073, 0.0012], ["Si", 0.1695, 0.842, 0.0011], ["Si", 0.992, 0.9913, 0.0025], ["Si", 0.1567, 0.3146, 0.9972], ["Si", 0.325, 0.6637, 0.9994], ["Si", 0.3396, 0.1721, 0.9994], ["Si", 0.4931, 0.4974, 0.9996], ["Si", 0.6629, 0.8314, 0.0001], ["Si", 0.4995, 0.9967, 0.0004], ["Si", 0.6709, 0.3311, 0.0016], ["Si", 0.825, 0.6551, 0.9982], ["Si", 0.8253, 0.1596, 0.9993], ["C", 0.1674, 0.6718, 0.0147], ["C", 0.3382, 0.0055, 0.0137], ["C", 0.1658, 0.1594, 0.0137], ["C", 0.3233, 0.4926, 0.0115], ["C", 0.4946, 0.8272, 0.0136], ["C", 0.5035, 0.3363, 0.0135], ["C", 0.663, 0.664, 0.012], ["C", 0.8288, 0.9974, 0.0148], ["C", 0.6642, 0.1631, 0.0144], ["C", 0.8328, 0.4985, 0.0148], ["C", 0.9932, 0.8243, 0.0131], ["C", 0.9969, 0.3308, 0.0105], ["Si", 0.1673, 0.6681, 0.0548], ["Si", 0.3349, 0.0017, 0.0545], ["Si", 0.1672, 0.1658, 0.0544], ["Si", 0.3307, 0.4982, 0.0536], ["Si", 0.4985, 0.8318, 0.0543], ["Si", 0.5006, 0.3338, 0.0544], ["Si", 0.6662, 0.6663, 0.0538], ["Si", 0.8319, 0.9996, 0.0548], ["Si", 0.6662, 0.1658, 0.0547], ["Si", 0.8334, 0.5004, 0.0549], ["Si", 0.998, 0.8304, 0.0543], ["Si", 0.9995, 0.3325, 0.0534], ["C", 0.1667, 0.5, 0.068], ["C", 0.3333, 0.8333, 0.068], ["C", 0.1667, 1.0, 0.068], ["C", 0.3333, 0.3333, 0.068], ["C", 0.5, 0.6667, 0.068], ["C", 0.5, 0.1667, 0.068], ["C", 0.6667, 0.5, 0.068], ["C", 0.8333, 0.8333, 0.068], ["C", 0.6667, 1.0, 0.068], ["C", 0.8333, 0.3333, 0.068], ["C", 0.0, 0.6667, 0.068], ["C", 0.0, 0.1667, 0.068], ["Si", 0.1667, 0.5, 0.1089], ["Si", 0.3333, 0.8333, 0.1089], ["Si", 0.1667, 1.0, 0.1089], ["Si", 0.3333, 0.3333, 0.1089], ["Si", 0.5, 0.6667, 0.1089], ["Si", 0.5, 0.1667, 0.1089], ["Si", 0.6667, 0.5, 0.1089], ["Si", 0.8333, 0.8333, 0.1089], ["Si", 0.6667, 1.0, 0.1089], ["Si", 0.8333, 0.3333, 0.1089], ["Si", 0.0, 0.6667, 0.1089], ["Si", 0.0, 0.1667, 0.1089], ["C", 0.1667, 0.6667, 0.1225], ["C", 0.3333, 0.0, 0.1225], ["C", 0.1667, 0.1667, 0.1225], ["C", 0.3333, 0.5, 0.1225], ["C", 0.5, 0.8333, 0.1225], ["C", 0.5, 0.3333, 0.1225], ["C", 0.6667, 0.6667, 0.1225], ["C", 0.8333, 0.0, 0.1225], ["C", 0.6667, 0.1667, 0.1225], ["C", 0.8333, 0.5, 0.1225], ["C", 0.0, 0.8333, 0.1225], ["C", 0.0, 0.3333, 0.1225], ["Si", 0.1667, 0.6667, 0.1634], ["Si", 0.3333, 0.0, 0.1634], ["Si", 0.1667, 0.1667, 0.1634], ["Si", 0.3333, 0.5, 0.1634], ["Si", 0.5, 0.8333, 0.1634], ["Si", 0.5, 0.3333, 0.1634], ["Si", 0.6667, 0.6667, 0.1634], ["Si", 0.8333, 0.0, 0.1634], ["Si", 0.6667, 0.1667, 0.1634], ["Si", 0.8333, 0.5, 0.1634], ["Si", 0.0, 0.8333, 0.1634], ["Si", 0.0, 0.3333, 0.1634], ["C", 1.0, 0.5, 0.1769], ["C", 0.1667, 0.8333, 0.1769], ["C", 0.0, 0.0, 0.1769], ["C", 0.1667, 0.3333, 0.1769], ["C", 0.3333, 0.6667, 0.1769], ["C", 0.3333, 0.1667, 0.1769], ["C", 0.5, 0.5, 0.1769], ["C", 0.6667, 0.8333, 0.1769], ["C", 0.5, 1.0, 0.1769], ["C", 0.6667, 0.3333, 0.1769], ["C", 0.8333, 0.6667, 0.1769], ["C", 0.8333, 0.1667, 0.1769], ["Si", 1.0, 0.5, 0.2178], ["Si", 0.1667, 0.8333, 0.2178], ["Si", 0.0, 0.0, 0.2178], ["Si", 0.1667, 0.3333, 0.2178], ["Si", 0.3333, 0.6667, 0.2178], ["Si", 0.3333, 0.1667, 0.2178], ["Si", 0.5, 0.5, 0.2178], ["Si", 0.6667, 0.8333, 0.2178], ["Si", 0.5, 1.0, 0.2178], ["Si", 0.6667, 0.3333, 0.2178], ["Si", 0.8333, 0.6667, 0.2178], ["Si", 0.8333, 0.1667, 0.2178], ["C", 0.1667, 0.6667, 0.2315], ["C", 0.3333, 0.0, 0.2315], ["C", 0.1667, 0.1667, 0.2315], ["C", 0.3333, 0.5, 0.2315], ["C", 0.5, 0.8333, 0.2315], ["C", 0.5, 0.3333, 0.2315], ["C", 0.6667, 0.6667, 0.2315], ["C", 0.8333, 0.0, 0.2315], ["C", 0.6667, 0.1667, 0.2315], ["C", 0.8333, 0.5, 0.2315], ["C", 0.0, 0.8333, 0.2315], ["C", 0.0, 0.3333, 0.2315], ["H", 0.1667, 0.6667, 0.2546], ["H", 0.3333, 0.0, 0.2546], ["H", 0.1667, 0.1667, 0.2546], ["H", 0.3333, 0.5, 0.2546], ["H", 0.5, 0.8333, 0.2546], ["H", 0.5, 0.3333, 0.2546], ["H", 0.6667, 0.6667, 0.2546], ["H", 0.8333, 0.0, 0.2546], ["H", 0.6667, 0.1667, 0.2546], ["H", 0.8333, 0.5, 0.2546], ["H", 0.0, 0.8333, 0.2546], ["H", 0.0, 0.3333, 0.2546], ["O", 0.3633, 0.2058, 0.9636], ["O", 0.3699, 0.0148, 0.9164], ["O", 0.0457, 0.5426, 0.8747], ["Ba", 0.9996, 0.5525, 0.7099], ["Si", 0.6695, 0.8293, 0.6629], ["Si", 0.1724, 0.6808, 0.641], ["O", 0.7216, 0.4474, 0.6701], ["O", 0.0722, 0.1916, 0.6661], ["Si", 0.6519, 0.9018, 0.884], ["Ba", 0.5258, 0.1731, 0.8815], ["Si", 0.0032, 0.2717, 0.6472], ["O", 0.8924, 0.0426, 0.7488], ["O", 0.2978, 0.6629, 0.9638], ["O", 0.815, 0.0322, 0.8713], ["O", 0.5676, 0.499, 0.6297], ["O", 0.379, 0.3059, 0.8616], ["O", 0.1044, 0.4834, 0.9244], ["O", 0.3142, 0.6771, 0.6273], ["O", 0.6508, 0.7568, 0.8795], ["Si", 0.9401, 0.8666, 0.689], ["Si", 0.8097, 0.4975, 0.7861], ["O", 0.2251, 0.6402, 0.7429], ["O", 0.8355, 0.6715, 0.6277], ["Ba", 0.6313, 0.5527, 0.7262], ["Ba", 0.5228, 0.8648, 0.7659], ["Si", 0.1262, 0.0871, 0.6496], ["O", 0.6738, 0.172, 0.6713], ["O", 0.6402, 0.9705, 0.9157], ["O", 0.7524, 0.0061, 0.7977], ["O", 0.8914, 0.2788, 0.8931], ["O", 0.8495, 0.5691, 0.7547], ["O", 0.6786, 0.3234, 0.7817], ["Si", 0.7403, 0.4668, 0.9435], ["Si", 0.4269, 0.3508, 0.9424], ["Si", 0.2914, 0.2666, 0.7416], ["O", 0.1447, 0.3614, 0.6265], ["O", 0.9806, 0.8886, 0.7819], ["O", 0.8251, 0.9205, 0.6797], ["Si", 0.4544, 0.1502, 0.7144], ["Ba", 0.4576, 0.4648, 0.8134], ["O", 0.5177, 0.7368, 0.8187], ["O", 0.9716, 0.9779, 0.968], ["O", 0.4573, 0.0824, 0.7476], ["O", 0.1713, 0.8217, 0.6266], ["O", 0.7318, 0.1497, 0.7526], ["Si", 0.532, 0.0172, 0.6651], ["O", 0.9737, 0.2661, 0.7842], ["O", 0.1371, 0.0181, 0.9266], ["O", 0.6755, 0.8441, 0.6282], ["Si", 0.6535, 0.984, 0.9506], ["O", 0.0143, 0.5533, 0.9671], ["O", 0.9673, 0.5037, 0.7965], ["O", 0.0011, 0.9998, 0.6258], ["O", 0.517, 0.9919, 0.9651], ["Si", 0.2756, 0.3339, 0.882], ["O", 0.3544, 0.2242, 0.7118], ["Si", 0.9985, 0.9754, 0.7528], ["O", 0.6997, 0.3369, 0.9666], ["O", 0.7953, 0.6151, 0.9626], ["O", 0.1561, 0.7489, 0.924], ["O", 0.5638, 0.8884, 0.6749], ["Si", 0.6284, 0.2197, 0.7539], ["O", 0.0998, 0.9711, 0.6749], ["O", 0.1026, 0.2154, 0.8763], ["Si", 0.0631, 0.0984, 0.9441], ["O", 0.1769, 0.6844, 0.6746], ["O", 0.7956, 0.1288, 0.9642], ["O", 0.7181, 0.3271, 0.6247], ["Si", 0.2857, 0.5345, 0.7518], ["Si", 0.1768, 0.5361, 0.8579], ["O", 0.0917, 0.4104, 0.8334], ["O", 0.4067, 0.9111, 0.811], ["O", 0.9308, 0.3547, 0.6658], ["O", 0.4717, 0.4855, 0.9643], ["Si", 0.9693, 0.4465, 0.9031], ["O", 0.9511, 0.1037, 0.9217], ["O", 0.6568, 0.8451, 0.9647], ["O", 0.164, 0.1102, 0.7521], ["O", 0.1934, 0.886, 0.9673], ["O", 0.4249, 0.0336, 0.6892], ["O", 0.9659, 0.873, 0.724], ["O", 0.6214, 0.6605, 0.6707], ["O", 0.2739, 0.6936, 0.844], ["Si", 0.2213, 0.9246, 0.9326], ["O", 0.3165, 0.3296, 0.9164], ["O", 0.1366, 0.2576, 0.9626], ["O", 0.5827, 0.3977, 0.9264], ["O", 0.7515, 0.5659, 0.8094], ["Ba", 0.7993, 0.8302, 0.8291], ["O", 0.0263, 0.5413, 0.6257], ["Si", 0.7649, 0.3298, 0.6573], ["Si", 0.8404, 0.1166, 0.7731], ["Si", 0.9438, 0.159, 0.89], ["O", 0.4237, 0.3402, 0.7633], ["O", 0.8635, 0.6967, 0.6812], ["Si", 0.4407, 0.8171, 0.8339], ["O", 0.8455, 0.4746, 0.9171], ["O", 0.8639, 0.1691, 0.6267], ["O", 0.279, 0.488, 0.8751], ["O", 0.5317, 0.9161, 0.8627], ["O", 0.4945, 0.0065, 0.6309], ["O", 0.2225, 0.494, 0.7858], ["O", 0.6246, 0.2873, 0.7218], ["Ba", 0.1583, 0.7961, 0.7847], ["Si", 0.7161, 0.5894, 0.6535], ["O", 0.2814, 0.1567, 0.6315], ["Si", 0.1534, 0.6243, 0.9449], ["Si", 0.0602, 0.4195, 0.7998], ["O", 0.4596, 0.6154, 0.7531], ["O", 0.2298, 0.3786, 0.7343]]}, "definitions": "The barrier for holes is the channel's valence edge less the insulator's, and that for electrons is the insulator's conduction edge less the channel's. By our own rule, the glass's valence edge passes over one filled level for every 20 anions, which in oxides usually puts it 0.2 to 0.7 eV under the highest, and with nitrogen can put it further. Its conduction edge passes over up to as many empty levels that are spread over fewer than ten atoms.", "run_times": ["r²SCAN and HSE06 on the channel's crystal (8 atoms): 8 s on 16 vCPUs (Intel Xeon).", "melt, quench and vibrations of the glass with PET-MAD, 6 runs (112 atoms): 2,638 to 3,218 s each on 4 vCPUs (AMD EPYC).", "r²SCAN relaxation of the glass in the DFT code, 6 runs (112 atoms): 131 to 828 s each on 16 vCPUs (AMD EPYC, Intel Xeon).", "levels of the glass in the DFT code, once with HSE06 and twice with dielectric-dependent PBE0, 6 runs (112 atoms): 359 to 433 s each on 16 vCPUs (AMD EPYC).", "melt and quench of the insulator on the channel with PET-MAD, 10 runs (278 atoms): 1,139 to 3,439 s each on 16 vCPUs (AMD EPYC, Intel Xeon).", "r²SCAN relaxation of the stack in the DFT code, 10 runs (374 atoms): 170 to 473 s each on 16 vCPUs (Intel Xeon)."]}